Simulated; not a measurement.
{"formula": "Rb2LiCu3F12", "space_group": "R-3m", "property": "refractive index and optical absorption", "method": {"name": "r²SCAN by independent particles, moved to HSE06's gap, without excitons, local fields, phonons or spin–orbit coupling", "program": "dft", "known_error": "We have no test on magnets, and in our tests on 54 other crystals with direct gaps over 1.2 eV, it missed the refractive index measured below the gap by 3% on average."}, "notes": ["The onsets share the error of HSE06's gap. In our tests on 44 magnetic insulators of 3d metals, HSE06 missed the measured gap, mostly an edge of absorption, by 0.7 eV on average, and was usually too wide.", "The remaining notes are on the crystal's structure and ground state.", "r²SCAN can choose the wrong magnetic order, or give one to a crystal that really has none."], "caution": "Some of these results are doubtful; see the notes after them.", "values": {"refractive_index_at_long_wavelengths": 1.72, "electronic_permittivity": 2.95, "refractive_index_at_589_nm": 1.82, "refractive_index_at_589_nm_by_polarisation": {"across c": 1.85, "along c": 1.75}, "birefringence_at_long_wavelengths": 0.053, "birefringence_at_589_nm": 0.108, "abbe_number": 7.0, "onset_of_direct_absorption_at_1_per_μm_eV": 3.04, "onset_above_band_gap_eV": 0.04, "onset_of_direct_absorption_at_10_per_μm_eV": 3.04, "direct_absorption_at_589_nm_per_μm": 0, "efficiency_of_an_ideal_solar_cell_0.5_μm_thick_by_direct_absorption_percent": 4.1}, "structure": {"cell": {"a": 7.1, "c": 17.269}, "sites": [["Rb", "6c", 0, 0, 0.3681], ["Li", "3a", 0, 0, 0], ["Cu", "9d", 0.5, 0, 0.5], ["F", "18h", 0.1304, 0.8696, 0.1862], ["F", "18h", 0.1384, 0.8616, 0.9381]], "relaxed_in": "r²SCAN", "starting_structure": "a calculated one from the Alexandria database"}, "ground_state": {"method": "r²SCAN", "program": "dft", "energy_above_hull_meV_per_atom": 4, "magnetic_order": "antiferromagnetic"}, "notes_on_the_results": {"notes": ["Every transition is moved up by 2.02 eV, which makes the least direct gap 3.04 eV, as in HSE06. The band gap in HSE06 is 2.99 eV, and without phonons nothing is absorbed between the two.", "The transition across r²SCAN's least direct gap is weak: its Kane energy 2|p|²/m is 0.05 eV, as a mean over polarisations (0.08 across c and 0.00 along c). No transition at that point up to 3.0 eV higher has a mean Kane energy of 1 eV. But absorption is strong just above that gap, so the transition across the least direct gap doesn't describe the edge.", "Some polarisation reaches 1 per μm at 3.04 eV, and at 3.18 eV all of them do, a spread of 0.15 eV. By axis, it is first reached at 3.04 eV across c and 3.17 eV along c.", "Up to 10 eV, the mean ε₂, smoothed by 0.1 eV, has peaks of 2.1 at 3.2 eV, 2.2 at 4.2 eV and 3.2 at 5.1 eV.", "Sunlight (AM1.5G) offers 1.9 mA/cm² above the band gap of 2.99 eV, of which a film 500 nm thick on a mirror, with no reflection at its front, absorbs 1.7. With only the radiative loss of a perfect absorber with that gap, a film's efficiency would be 4.1%. That is as uncertain as the absorption near the edge.", "The shift exceeds the gap that it corrects, so the strength of the absorption near the edge is uncertain. Where that absorption is strong, the index is uncertain too, even at long wavelengths. In a magnet one shift for all transitions is crude, and those within an ion's own shell, which colour many such crystals, are missing. Its magnetic order, with its orbitals, has less symmetry than the given structure, and so adds to any difference between polarisations. Domains, or warmth, would average that part out.", "The order of its spins splits polarisations that the given structure makes alike, so the spread of the onsets is unsure, and the birefringence may owe something to that order.", "The remaining notes are on the crystal's structure and ground state.", "In rougher runs, whose k-points may differ, another magnetic order lies only 0.6 meV per Cu above the one that is given, and has a gap in r²SCAN that is about 0.4 eV narrower.", "A non-collinear magnetic order, of which none was calculated, is likely to be lower.", "In its magnetic order, a distortion shifts atoms by up to 0.05 Å, which is averaged out in the structure that is given.", "Without a U, the gap in r²SCAN of a compound with moments on an open d shell can be several times too narrow."]}, "run_times": {"this_property": ["HSE06 single point with band energies (36 atoms, 15 k-points, bands at 6 k-points, spin-polarised): 6.0 min on 16 vCPUs (Intel Xeon).", "r²SCAN single point with independent-particle optics (36 atoms, 108 k-points, 270 bands, k·p interpolation between the k-points, spin-polarised): 1.8 min on 16 vCPUs (AMD EPYC).", "r²SCAN single point with independent-particle optics (36 atoms, 108 k-points, 1 k-point for the optics, 46 empty bands, spin-polarised): 2.1 min on 16 vCPUs (Intel Xeon).", "Together these used 2.6 vCPU-hours."]}}